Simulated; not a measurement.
{"formula": "C3H7ClOSn", "space_group": "P2_1/c", "property": "band gap", "method": {"name": "HSE06, without phonons or spin–orbit coupling, but for the values that name the coupling", "program": "dft", "known_error": "In our tests on crystals of molecules or rare-gas atoms, HSE06's gap was 2 to 4.6 eV narrower than our G₀W₀'s and 3.8 narrower than one measured band gap, though 0.3 above one edge of absorption."}, "notes": ["The change that spin–orbit coupling makes to the gap is from HSE06 made self-consistent with it.", "Coordinates of k are in the reciprocal axes of the conventional cell."], "structure": {"cell": {"a": 8.994, "b": 10.096, "c": 6.545, "beta": 105.2}, "sites": [["Sn", "4e", 0.0273, 0.1063, 0.3011], ["H", "4e", 0.2879, 0.0773, 0.8975], ["H", "4e", 0.303, 0.2463, 0.6279], ["H", "4e", 0.3237, 0.6598, 0.3357], ["H", "4e", 0.3652, 0.6226, 0.0914], ["H", "4e", 0.3689, 0.1227, 0.4774], ["H", "4e", 0.4826, 0.1671, 0.7307], ["H", "4e", 0.4941, 0.5725, 0.3336], ["C", "4e", 0.2885, 0.0455, 0.7378], ["C", "4e", 0.3642, 0.152, 0.6366], ["C", "4e", 0.3727, 0.5856, 0.2506], ["O", "4e", 0.1295, 0.03, 0.6212], ["Cl", "4e", 0.1753, 0.5742, 0.6635]], "relaxed_in": "r²SCAN+rVV10", "starting_structure": "a measured one from the Crystallography Open Database"}, "values": {"band_gap_eV": 4.11, "gap_type": "direct", "valence_top_at": "zone-boundary point k = (0.5, 0, 0)", "conduction_bottom_at": "zone-boundary point k = (0.5, 0, 0)", "least_direct_gap_eV": 4.11, "band_gap_with_spin_orbit_eV": 4.09, "least_direct_gap_with_spin_orbit_eV": 4.09}, "ground_state": {"method": "r²SCAN+rVV10", "program": "dft", "energy_above_hull_meV_per_atom": 80, "band_gap_eV": 3.45, "band_gap_with_spin_orbit_eV": 3.42, "magnetic_order": "none"}, "notes_on_the_results": {"notes": ["The conduction bands are as low at Γ, to within 0.01 eV."]}, "run_times": {"this_property": ["HSE06 single point with band energies, 2 runs (52 atoms): 18 s (6 k-points, bands at 1 k-point) and 53 s (12 k-points, bands at 6 k-points) on 16 vCPUs (Intel Xeon).", "HSE06+SOC single point with band energies (52 atoms, 6 k-points, bands at 1 k-point): 95 s on 32 vCPUs (Intel Xeon).", "Together these used 70 vCPU-minutes."]}}